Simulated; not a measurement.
{"material": "amorphous SiO₂/largely crystalline HfO₂ with an oxide layer of 50% Li and 50% Sr", "family": "dipole layers between amorphous silica and largely crystalline hafnia", "design": {"dopant": "Sr", "codopant": "Li", "share": 50}, "added_cations_1e14_per_cm2": {"Li": 3.63, "Sr": 3.63}, "method": "Learned potentials made this structure. NEP89 quenched the two films, and PET-MAD relaxed them, and then, with every mass set to 25 u, melted the middle of the stack at 5000 K, held it at 3200 K for 4.5 ps, cooled it to 1400 K in 9 ps and then to 100 K, and relaxed it. r²SCAN at 500 eV (PAW, Γ point, dipole correction) then relaxed it for up to 12 steps, towards 0.12 eV/Å. Atoms tagged 0 stayed where the potentials put them, and those tagged 2 moved as one body. The undoped stacks' and crystalline oxides' values were calculated beforehand in the DFT code, with the same PAW files. A threshold shift is the vacuum step of a blank, which is the same stack with a layer of HfO₂, less this stack's.", "check_against_measurements": "This method missed its check: for six elements, differences between mean shifts were 0.32 V off, where 0.25 was allowed and predicting no change gives 0.44. That supports a large change's direction, and not its size. The other quantities are unchecked. No measured shift was compared for Li. Measured with Sr alone, in other stacks: the most negative of five caps of unknown dose (Kirsch et al., Applied Physics Letters, 2008), whose shifts were 0.25 to 0.6 V in size (Sivasubramani et al., VLSI Symposium 2007).", "limits": "There is no silicon channel, gate metal or fixed charge, and the layer was put at the interface by hand. The potentials have no explicit long-range electrostatics. PET-MAD's energies favour large dipoles more than r²SCAN's do, so it probably exaggerates differences between layers. The slab's free faces can set its gap. The melt's height is fixed by an assumed volume for each oxide, which the added thickness mostly repeats.", "note": "This is one small glass. Its step scatters from glass to glass by 0.6 to 1.2 V, depending on the layer, so only the mean of many is a prediction. A state's shares are as the DFT code divides it among the atoms, and another division would give other shares.", "zero_of_the_shifts": "The blank only adds HfO₂ to HfO₂, which should shift nothing, yet its vacuum step lies 0.26 ± 0.05 V from that of the stack with no layer, for an unknown cause. So the zero of these shifts is unsure by about that much, and those from the blank were mostly more negative than the measured ones.", "threshold_shift_of_all_cells_V": {"mean": -0.884, "standard_error": 0.082, "cells": 128, "mean_from_the_stack_with_no_layer": -0.619}, "r2SCAN": {"vacuum_step_hafnia_less_silica_eV": -0.625, "slab_gap_eV": 4.14, "highest_filled_state_shares": {"O": 0.94, "Si": 0.04, "Hf": 0.0, "Li": 0.01, "Sr": 0.0}, "lowest_empty_state_shares": {"O": 0.47, "Si": 0.02, "Hf": 0.49, "Li": 0.01, "Sr": 0.02}, "threshold_shift_V": -0.343, "largest_force_left_eV_per_angstrom": 0.115, "dopants": {"Li": {"effective_coordination_number": 3.07, "oxygen_bond_angstrom": 1.969, "share_of_its_oxygens_on_Si": 0.75, "share_of_its_oxygens_on_Hf": 0.42}, "Sr": {"effective_coordination_number": 5.72, "oxygen_bond_angstrom": 2.594, "share_of_its_oxygens_on_Si": 0.45, "share_of_its_oxygens_on_Hf": 0.64}}, "Si_O_Si_bridges": 42, "oxygens_on_one_Si": 12, "O_O_bonds": 0}, "structure_from_the_learned_potentials": {"cell_angstrom": [10.5, 10.5, 28.0], "elements": "O O O Si O O Si O O Si Si Si O O Si Si O Si O Si O Si Si Si O O Si O Si O O O Si Si O O Si O O Si O O Si O O O O O O O O O O Si O Si Si O O Si O O O O O O O O Si O O O O Hf Hf O O O O O O O O Hf Hf O O Hf O O O Hf O O O O Hf Hf O O O O Hf O Hf O O O Hf O Hf Hf O O O O O Hf Hf Hf O O O Hf Hf O O Hf O Hf O O O Hf O Hf O O O O Hf O Hf O Li Sr Li Sr Li Sr Li O O O O O O Sr", "tags": "01101111001111000100001000001101110101111011110100001100111001111000101021211221222121121211111111222211122221221211122112212211122222112112221111111111111111", "positions_angstrom": [[9.99, 1.163, 5.209], [6.573, 1.602, 10.428], [2.526, 1.173, 14.404], [6.334, 0.602, 6.998], [10.042, 8.505, 9.227], [4.932, 3.249, 11.763], [7.523, 1.679, 13.768], [10.208, 9.687, 11.716], [8.33, 4.993, 7.701], [7.31, 4.896, 8.965], [0.066, 1.719, 9.104], [4.54, 8.613, 9.759], [7.942, 9.812, 10.563], [0.211, 2.857, 10.283], [10.016, 8.405, 7.589], [2.273, 7.023, 6.819], [2.165, 5.665, 5.92], [6.98, 7.126, 10.964], [5.89, 4.426, 8.285], [10.462, 2.546, 5.998], [2.137, 4.033, 7.99], [7.879, 7.685, 5.775], [3.313, 3.38, 11.356], [8.198, 4.75, 6.084], [9.816, 9.944, 7.088], [5.176, 10.099, 6.446], [4.969, 8.501, 6.668], [7.59, 0.715, 5.98], [6.171, 2.232, 11.849], [6.981, 6.359, 9.532], [8.616, 7.689, 7.213], [3.043, 1.894, 10.726], [9.953, 4.325, 10.573], [9.323, 8.93, 10.65], [2.608, 6.528, 8.344], [8.356, 4.19, 10.036], [9.007, 10.452, 5.763], [6.109, 1.069, 13.077], [3.119, 4.629, 10.297], [7.638, 0.598, 9.704], [1.284, 0.642, 9.385], [3.49, 7.952, 6.224], [2.583, 8.379, 12.0], [8.538, 7.597, 11.294], [9.064, 1.232, 9.392], [4.41, 9.834, 15.235], [8.546, 9.016, 5.012], [9.868, 4.698, 12.114], [6.987, 0.029, 8.363], [0.841, 7.789, 6.868], [8.214, 6.169, 5.241], [1.482, 3.083, 5.637], [3.357, 7.822, 10.61], [3.52, 0.657, 15.535], [6.249, 7.796, 5.93], [5.566, 3.624, 6.886], [2.076, 5.172, 9.15], [6.442, 6.181, 12.115], [2.363, 10.007, 11.632], [2.477, 4.132, 6.405], [10.492, 2.224, 7.58], [7.516, 2.882, 12.59], [5.823, 8.319, 10.734], [3.919, 10.141, 9.587], [2.37, 3.632, 12.604], [5.664, 2.043, 7.198], [4.088, 3.887, 6.258], [4.992, 8.235, 8.257], [2.652, 0.395, 10.278], [6.736, 4.058, 5.837], [0.546, 5.308, 9.747], [9.41, 3.754, 5.654], [3.534, 0.492, 20.975], [8.65, 0.246, 18.902], [2.122, 5.748, 21.46], [10.354, 5.872, 14.948], [6.425, 3.878, 17.65], [8.742, 2.25, 22.939], [8.744, 9.246, 22.94], [2.33, 5.63, 19.303], [1.006, 0.499, 21.174], [6.258, 4.0, 21.175], [0.685, 9.25, 22.986], [6.973, 6.847, 15.579], [10.038, 0.498, 22.566], [8.692, 0.592, 13.873], [8.115, 7.169, 17.097], [2.123, 9.248, 21.46], [1.538, 4.464, 16.885], [8.743, 5.75, 22.942], [7.761, 2.175, 19.312], [8.134, 4.108, 18.765], [9.171, 3.598, 17.102], [5.097, 1.103, 18.421], [0.269, 7.447, 17.561], [4.578, 1.919, 15.856], [1.269, 6.332, 16.212], [6.211, 2.021, 17.078], [8.786, 7.493, 20.982], [3.492, 9.246, 22.933], [8.786, 0.494, 20.983], [0.684, 2.249, 22.987], [0.922, 9.452, 17.494], [10.409, 9.857, 15.666], [9.247, 4.213, 15.252], [6.258, 0.501, 21.174], [3.533, 3.996, 20.976], [1.005, 3.998, 21.172], [4.786, 7.498, 22.561], [7.636, 5.192, 14.666], [7.374, 9.25, 21.467], [2.121, 2.25, 21.459], [7.556, 9.12, 19.34], [5.932, 2.249, 22.988], [2.276, 9.528, 19.154], [5.115, 6.978, 16.322], [7.769, 0.63, 17.057], [4.785, 0.498, 22.56], [10.038, 3.998, 22.566], [9.46, 1.074, 15.916], [10.323, 0.865, 17.756], [1.008, 7.498, 21.173], [6.259, 7.5, 21.176], [1.14, 4.238, 18.809], [4.786, 3.998, 22.56], [5.933, 5.748, 22.988], [7.356, 5.886, 19.374], [3.775, 7.861, 15.121], [10.011, 9.213, 18.982], [7.373, 2.25, 21.466], [3.491, 2.247, 22.93], [3.493, 5.75, 22.931], [0.686, 5.747, 22.986], [10.038, 7.498, 22.565], [2.627, 0.415, 16.934], [9.058, 7.374, 18.821], [3.535, 7.494, 20.975], [2.086, 2.38, 19.278], [10.32, 2.586, 14.786], [8.783, 3.997, 20.983], [7.373, 5.749, 21.468], [5.932, 9.251, 22.987], [3.239, 0.77, 18.857], [7.522, 2.4, 15.218], [7.78, 4.927, 12.624], [2.871, 3.57, 14.915], [4.721, 6.834, 12.044], [0.731, 1.368, 12.752], [5.844, 9.668, 13.816], [4.839, 6.47, 18.964], [0.892, 5.713, 12.685], [9.919, 5.314, 18.952], [1.336, 7.56, 12.508], [2.811, 6.074, 14.935], [3.819, 8.188, 13.1], [7.104, 8.315, 14.393], [2.234, 8.238, 16.275], [9.545, 8.509, 13.709]]}, "structure_after_r2SCAN": {"cell_angstrom": [10.5, 10.5, 28.0], "elements": "O O O Si O O Si O O Si Si Si O O Si Si O Si O Si O Si Si Si O O Si O Si O O O Si Si O O Si O O Si O O Si O O O O O O O O O O Si O Si Si O O Si O O O O O O O O Si O O O O Hf Hf O O O O O O O O Hf Hf O O Hf O O O Hf O O O O Hf Hf O O O O Hf O Hf O O O Hf O Hf Hf O O O O O Hf Hf Hf O O O Hf Hf O O Hf O Hf O O O Hf O Hf O O O O Hf O Hf O Li Sr Li Sr Li Sr Li O O O O O O Sr", "tags": "01101111001111000100001000001101110101111011110100001100111001111000101021211221222121121211111111222211122221221211122112212211122222112112221111111111111111", "positions_angstrom": [[9.99, 1.163, 5.209], [6.569, 1.628, 10.374], [2.865, 1.328, 14.213], [6.334, 0.602, 6.998], [10.048, 8.499, 9.216], [4.964, 3.283, 11.737], [7.664, 1.782, 13.657], [10.264, 9.673, 11.671], [8.33, 4.993, 7.701], [7.31, 4.896, 8.965], [0.066, 1.737, 9.106], [4.564, 8.665, 9.742], [7.976, 9.85, 10.575], [0.208, 2.864, 10.294], [10.016, 8.405, 7.589], [2.273, 7.023, 6.819], [2.165, 5.665, 5.92], [6.974, 7.151, 10.926], [5.89, 4.426, 8.285], [10.462, 2.546, 5.998], [2.137, 4.033, 7.99], [7.879, 7.685, 5.775], [3.356, 3.434, 11.31], [8.198, 4.75, 6.084], [9.816, 9.944, 7.088], [5.176, 10.099, 6.446], [4.969, 8.501, 6.668], [7.59, 0.715, 5.98], [6.221, 2.285, 11.797], [6.979, 6.373, 9.499], [8.616, 7.689, 7.213], [3.057, 1.953, 10.678], [9.972, 4.336, 10.604], [9.336, 8.932, 10.64], [2.608, 6.528, 8.344], [8.38, 4.239, 10.048], [9.007, 10.452, 5.763], [6.226, 1.144, 13.033], [3.191, 4.666, 10.24], [7.647, 0.612, 9.693], [1.301, 0.675, 9.363], [3.49, 7.952, 6.224], [2.651, 8.456, 11.972], [8.536, 7.601, 11.256], [9.058, 1.264, 9.36], [4.698, 9.978, 15.106], [8.546, 9.016, 5.012], [9.901, 4.697, 12.155], [6.987, 0.029, 8.363], [0.841, 7.789, 6.868], [8.214, 6.169, 5.241], [1.482, 3.083, 5.637], [3.375, 7.875, 10.569], [3.834, 0.823, 15.368], [6.249, 7.796, 5.93], [5.566, 3.624, 6.886], [2.092, 5.177, 9.144], [6.403, 6.198, 12.052], [2.408, 10.07, 11.586], [2.477, 4.132, 6.405], [10.492, 2.224, 7.58], [7.587, 2.961, 12.458], [5.855, 8.377, 10.698], [3.953, 10.194, 9.543], [2.399, 3.728, 12.535], [5.664, 2.043, 7.198], [4.088, 3.887, 6.258], [4.992, 8.235, 8.257], [2.685, 0.448, 10.23], [6.736, 4.058, 5.837], [0.577, 5.306, 9.78], [9.41, 3.754, 5.654], [3.841, 0.719, 20.773], [8.941, 0.449, 18.716], [2.428, 5.976, 21.258], [10.641, 6.002, 14.718], [6.663, 4.128, 17.485], [9.049, 2.477, 22.737], [9.051, 9.473, 22.739], [2.619, 5.853, 19.1], [1.313, 0.726, 20.972], [6.564, 4.228, 20.973], [0.991, 9.477, 22.784], [7.164, 6.946, 15.487], [10.345, 0.726, 22.365], [8.83, 0.695, 13.754], [8.421, 7.408, 16.87], [2.429, 9.476, 21.258], [1.834, 4.648, 16.711], [9.05, 5.978, 22.74], [8.051, 2.404, 19.086], [8.419, 4.337, 18.543], [9.382, 3.875, 16.824], [5.376, 1.324, 18.276], [0.543, 7.633, 17.34], [4.884, 2.086, 15.706], [1.539, 6.491, 16.007], [6.496, 2.237, 16.955], [9.092, 7.72, 20.78], [3.799, 9.474, 22.731], [9.093, 0.721, 20.782], [0.99, 2.477, 22.786], [1.221, 9.632, 17.307], [10.69, 10.031, 15.469], [9.487, 4.36, 14.943], [6.565, 0.728, 20.972], [3.84, 4.223, 20.775], [1.312, 4.226, 20.97], [5.092, 7.726, 22.36], [7.838, 5.351, 14.491], [7.681, 9.477, 21.265], [2.427, 2.477, 21.257], [7.847, 9.342, 19.144], [6.238, 2.476, 22.786], [2.549, 9.737, 18.967], [5.345, 7.087, 16.294], [8.021, 0.812, 16.896], [5.092, 0.725, 22.358], [10.345, 4.225, 22.364], [9.703, 1.224, 15.75], [10.599, 1.068, 17.557], [1.314, 7.725, 20.972], [6.566, 7.728, 20.974], [1.447, 4.448, 18.635], [5.092, 4.226, 22.359], [6.239, 5.976, 22.787], [7.671, 6.119, 19.166], [4.074, 8.015, 15.029], [10.301, 9.408, 18.774], [7.679, 2.477, 21.264], [3.798, 2.474, 22.728], [3.799, 5.977, 22.729], [0.992, 5.975, 22.784], [10.345, 7.725, 22.364], [2.915, 0.601, 16.751], [9.351, 7.578, 18.613], [3.842, 7.722, 20.773], [2.378, 2.593, 19.083], [10.559, 2.688, 14.617], [9.09, 4.224, 20.782], [7.68, 5.977, 21.266], [6.239, 9.478, 22.786], [3.519, 0.978, 18.672], [7.735, 2.579, 15.059], [7.776, 5.004, 12.558], [3.17, 3.724, 14.777], [4.705, 6.867, 11.998], [0.926, 1.414, 12.712], [6.026, 9.762, 13.632], [5.117, 6.539, 18.78], [0.959, 5.775, 12.704], [10.216, 5.507, 18.731], [1.424, 7.626, 12.507], [3.109, 6.228, 14.776], [3.93, 8.333, 13.006], [7.171, 8.365, 14.242], [2.526, 8.391, 16.125], [9.689, 8.561, 13.696]]}, "run_times": ["melt and quench of 2 cells with the learned potential PET-MAD, 64 runs (158 atoms): 2,682 to 5,552 s each on 4 vCPUs (AMD EPYC, Intel Xeon).", "r²SCAN relaxation, 128 runs (158 atoms): 75 to 1,528 s each on 16 vCPUs (AMD EPYC, Intel Xeon).", "HSE06 single point, 4 runs (158 atoms): 374 to 922 s each on 16 vCPUs (AMD EPYC, Intel Xeon)."]}